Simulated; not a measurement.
{"formula": "NiGaF6", "space_group": "R-3", "property": "magnetic ground state among collinear orders", "method": {"name": "r²SCAN+U (U = 2.4 eV on Ni)", "program": "dft", "known_error": "On oxides and halides with a U in our tests, it told rightly whether a magnet has a net moment or is an antiferromagnet in 158 of 184, missed measured ordered moments by 0.3 μB on average, and gave an order to 10 of 11 that really have none. Its competing phases and elements may have used one too. Put on one zero, their energies agreed within 0.13 meV per atom in nine of ten, but about one magnetic run in fifty ended in another state."}, "notes": ["The moments are spins alone, and a site's is that within a sphere whose radius is about 0.4 of its atom's shortest bond.", "In our tests on five chlorides and bromides, the gap in r²SCAN with a U was up to 1.5 eV too narrow. We have tested no fluoride, whose gap may be several eV too narrow."], "caution": "Some of these results are doubtful; see the notes after them.", "values": {"magnetic_order": "antiferromagnetic", "kind_of_order_is_decided_in_this_method": true, "net_moment_μB_per_formula_unit": 0.0, "site_moments_μB": {"Ni": [2.25, -2.25], "F": [0.1, -0.1]}, "list_of_orders": [{"order": "the ground state's order (spins opposed in none of the Ni–Ni pairs at 4.91 Å and all at 5.20 Å)", "energy_meV_per_magnetic_atom": -4.4}, {"order": "spins opposed in 2/3 of the Ni–Ni pairs at 4.91 Å and 2/3 at 5.20 Å", "energy_meV_per_magnetic_atom": -2.6}, {"order": "spins opposed in 2/3 of the Ni–Ni pairs at 4.91 Å and 1/3 at 5.20 Å", "energy_meV_per_magnetic_atom": -1.3}, {"order": "parallel spins", "energy_meV_per_magnetic_atom": 0}]}, "structure": {"cell": {"a": 4.913, "c": 13.057}, "sites": [["Ni", "3a", 0, 0, 0], ["Ga", "3b", 0, 0, 0.5], ["F", "18f", -0.0007, 0.3722, 0.7502]], "relaxed_in": "r²SCAN+U (U = 2.4 eV on Ni)", "starting_structure": "a calculated one, made by putting other elements into a structure from the Materials Project or the Crystallography Open Database and relaxing it with the learned potential PET-OMat"}, "ground_state": {"method": "r²SCAN+U", "program": "dft", "energy_above_hull_meV_per_atom": 31}, "notes_on_the_results": {"notes": ["By their coarse meshes of k-points, the list's energies can be several meV off.", "Spins are parallel out to 4.91 Å, and opposed in all of the Ni–Ni pairs at 5.20 Å and in all at 7.15 Å. The spins form alternating (001) layers, 4.4 Å apart.", "This is the lowest state found from five collinear starts. The list's distances and energies, per Ni, are from rougher runs with fewer k-points, on the structure relaxed from parallel spins. With the full k-points, and relaxed only where that promised a gain, this state lies 4.4 meV per Ni below parallel spins. Relaxing this order promised next to no gain, so its structure is the one to which the parallel start relaxed. The list leaves out the state without moments, which lies at +1215.", "The electrons with a U may settle in several states, and this is the lowest that a search found in this cell."]}}